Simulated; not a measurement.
{"formula": "MnSeO4", "space_group": "Cmcm", "property": "orbital make-up of the electronic states", "method": {"name": "r²SCAN+U (U = 1.7 eV on Mn), with Löwdin's projections of the states", "program": "our DFT code", "known_error": "In our tests on eleven compounds of Cr to Ni, VASP's U, which acts on other orbitals than our DFT code's, gave the d states 1 to 9 points more of the valence edge, in one made the lowest empty state another band's, and moved the d states' centre up by up to 0.4 eV and the anion's p down by up to 0.6 in the five where those were compared, while another choice of orbitals often changes a share by 10 to 60% of itself."}, "notes": ["Our DFT code projects the states on free atoms' orbitals, made orthogonal by Löwdin's method, and our own script averages over energy, so counts and shares are approximate.", "A shell's centre is the mean energy of the middle 80% of its filled states, over all its element's atoms, and its marks are the means around their 10% and 90% points. Its count includes its share of the bonds, so a formally empty shell has one too.", "What a shell has below the lowest energy that is counted, as in the 2s bands of N, O and F, is left out, so its count can be short.", "Energies are from the valence-band top, and states are counted down to −12 eV. A shell may have gaps between its marks, so its centre is a mean and needn't be a level. Weight in a distant band can pull a mark far out, and the centre too.", "The U lowers the filled states of the shell that it acts on and raises the empty ones, so these figures depend on its size.", "The shares of the highest filled and the lowest empty state are means over any states that are degenerate with them. Those within 0.3 eV can differ, since a flatter band nearby can outweigh that state.", "These states are calculated without spin–orbit coupling, which would split Se 4p.", "The remaining notes are on the crystal's structure and ground state.", "In our tests on oxides of divalent Mn or Ni, the gap in r²SCAN with a U was mostly too narrow, by up to 1.8 eV.", "r²SCAN+U can choose the wrong magnetic order, or give one to a crystal that really has none."], "caution": "Some of these results are doubtful; see the notes after them.", "structure": {"cell": {"a": 5.565, "b": 8.361, "c": 6.816}, "sites": [["Mn", "4a", 0, 0, 0], ["Se", "4c", 0, 0.3539, 0.25], ["O", "8f", 0, 0.2485, 0.0489], ["O", "8g", 0.2436, 0.4706, 0.25]], "relaxed_in": "r²SCAN+U (U = 1.7 eV on Mn)", "starting_structure": "a calculated one from the Materials Project"}, "values": {"filled_shells": {"Mn 3d": {"electrons_per_atom": 5.1, "centre_eV": -2.12, "lower_mark_eV": -4.6, "upper_mark_eV": -0.3}, "Se 4p": {"electrons_per_atom": 1.4, "centre_eV": -6.72, "lower_mark_eV": -7.3, "upper_mark_eV": -4.0}, "O 2p": {"electrons_per_atom": 4.9, "centre_eV": -3.67, "lower_mark_eV": -7.3, "upper_mark_eV": -1.5}}, "shares_within_0.3_eV_of_the_valence_band_top_percent": {"Mn 3d": 56, "O 2p": 38, "Se 4p": 1, "the rest": 5}, "shares_within_0.3_eV_of_the_conduction_band_bottom_percent": {"O 2p": 26, "Se 4p": 2, "Mn 3d": 1, "the rest": 71}, "shares_of_the_highest_filled_state_percent": {"Mn 3d": 55, "O 2p": 40, "Se 4p": 1, "the rest": 4}, "shares_of_the_lowest_empty_state_percent": {"O 2p": 22, "Se 4p": 2, "Mn 3d": 1, "the rest": 75}}, "ground_state": {"method": "r²SCAN+U", "program": "our DFT code", "energy_above_hull_meV_per_atom": 60, "magnetic_order": "antiferromagnetic"}, "notes_on_the_results": {"notes": ["The rest of the states lies in shells that aren't named, such as most elements' outer s, or in no orbital, as between the atoms. At the conduction-band bottom it is so large that the named shells are a poor description. Most metals' empty p shells aren't projected on, so their neighbours' counts and shares take in part of that weight."]}, "run_times": {"this_property": ["Our DFT code, r²SCAN+U single point with density of states (12 atoms, 144 k-points, 1,152-point k-mesh for the density of states, spin-polarised): 39 s on 16 vCPUs (AMD EPYC)."]}}